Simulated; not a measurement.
{"material": "ZrH on ZnO(000-1)", "family": "contacts to zinc oxide and gallium oxide", "design": {"semiconductor": "ZnO", "face": "(000-1)", "contact": "ZrH"}, "name": "ZrH on ZnO(000-1)", "semiconductor": "ZnO", "semiconductor_face": "(000-1)", "contact": "ZrH", "contact_structure": "relaxed from COD 1540981", "contact_space_group": "P4_2/mmc", "spin": "none, so any magnetic order is left out", "terminating_element": null, "segregated_element": null, "method": "Periodic cells of alternating semiconductor and contact, each with two interfaces and its own orientation of the contact, which takes the strain. The learned potential PET-MAD chose each cell's endings and arrangement. Our DFT code then relaxed all but the semiconductor's middle in r²SCAN (PAW, 480 eV). A barrier joins r²SCAN's Fermi level to the bulk's HSE06 band edges through the electrostatic potential in that middle, with spin–orbit coupling in the valence edge. It is the named face's, and the interface energy is the mean of that face's and the opposite one's. The interface energy is against the bulk semiconductor and the strained contact, whose strain energy is the learned potential's, at the chemical potentials given, which are in the middle of any range that is left free, and against the pure element for any added atoms. That with no reservoir has each cell at the potentials that favour it least, of those that the two crystals allow. A relaxation has settled once its forces are under 0.12 eV/Å and the next step promises under 0.03 eV, or once they are under 0.35 eV/Å and two steps have gained under 0.03 eV.", "check_against_measurements": {"summary": "This method failed its comparison with measurements on such contacts. Against published electron barriers of 28 contacts on ZnO and β-Ga₂O₃, it was 0.57 eV off (root mean square), and 0.28 eV too low on average. The difference between two contacts was 0.75 eV off, which is worse than the 0.25 eV of predicting none, as it makes barriers vary with the metal far more than measured ones do. Compounds and interface energies are unchecked. That comparison came before the search was made to favour stoichiometric faces, and a rerun of most of its cases was still worse than predicting none. The calculated gaps of ZnO and β-Ga₂O₃ are only 2.50 and 4.19 eV, against a measured 3.35 (as quoted in Allen's thesis, University of Canterbury, 2008) and 4.88 (as quoted by Mock et al., Physical Review B 96, 245205, 2017), so hole barriers are probably too low. So these values are this method's, and aren't known to be a real contact's.", "properties": {}}, "notes": ["on this polar face the barrier is rough, as the potential's slope in the semiconductor's middle is followed in a straight line to the face", "every interface is clean and at 0 K; the search lets the outer 3 to 4 Å of each crystal mix, which for a reactive metal can take up most or all of the contact, as that may be only 11 Å thick", "the search is short and can miss the lowest arrangement, and the barriers have no image lowering or band bending", "the k-mesh is shifted to leave out the zone's centre, so states at a band's very edge aren't sampled; a negative barrier means that the Fermi level lies in the band, and its size is rough", "VASP supplied the band edges' small steps from the k-mesh to the true extrema, and the spin–orbit shift", "in choosing the cells, any more or less O than a stoichiometric face has was priced at whichever end of the semiconductor's range of chemical potentials favours it least", "the search could add or remove outer atoms, so the element that meets the contact needn't be the one that usually ends this face"], "caution": "Some of these results are doubtful; see the notes after them.", "electron_barrier_eV": 0.44, "hole_barrier_eV": 2.06, "hse06_band_gap_eV": 2.5, "interface_energy_J_per_m2": -4.97, "interface_energy_with_no_reservoir_J_per_m2": -2.62, "values_are": "means over the cells", "cells_without_a_result": 0, "barrier_standard_error_eV": 0.27, "barrier_standard_error_is": "from the 0.27 eV by which such a contact's cells usually scatter", "chemical_potentials_against_the_elements_eV": {"Zn": -1.64, "O": -1.64, "Zr": -0.49, "H": -0.49}, "cells": [{"contact_face": "(101)", "contact_strains_percent": [-0.3, -5.5], "area_angstrom2": 36.3, "formula": "H17O37Zn32Zr22", "electron_barrier_eV": 0.44, "hole_barrier_eV": 2.06, "interface_energy_J_per_m2": -4.97, "rough_electron_barrier_at_the_opposite_face_eV": -0.18, "depth_of_the_deepest_atom_whose_bonding_differs_from_the_bulks_angstrom": 5.2, "k_mesh": [6, 6, 1], "largest_force_eV_per_angstrom": 0.117, "relaxation_settled": true, "thickest_mixed_layer_angstrom": 3.4, "contact_atoms": 39, "contact_atoms_over_3.6_angstrom_from_the_semiconductors": 16, "structure_from_the_learned_potential": {"lattice_angstrom": [[6.478, 0.0, 0.0], [3.239, 5.61, 0.0], [1.847, 0.389, 38.515]], "species": ["H", "H", "H", "H", "H", "O", "O", "Zr", "Zr", "Zr", "O", "O", "O", "O", "O", "O", "Zr", "Zr", "Zr", "Zn", "Zn", "Zn", "Zn", "Zn", "Zn", "Zn", "Zn", "O", "O", "O", "O", "Zn", "Zn", "Zn", "Zn", "O", "O", "O", "O", "Zn", "Zn", "Zn", "Zn", "O", "O", "O", "O", "Zn", "Zn", "Zn", "Zn", "O", "O", "O", "O", "Zn", "Zn", "Zn", "Zn", "O", "O", "O", "O", "Zn", "Zn", "Zn", "Zn", "O", "O", "O", "O", "Zn", "Zn", "Zn", "Zn", "Zr", "O", "O", "O", "O", "Zr", "Zr", "Zr", "O", "H", "H", "H", "H", "Zr", "Zr", "Zr", "Zr", "H", "H", "H", "H", "Zr", "Zr", "Zr", "Zr", "H", "H", "H", "H", "Zr", "Zr", "Zr", "Zr"], "cartesian_positions_angstrom": [[7.934, 4.963, -15.013], [6.148, 2.266, -14.958], [4.693, 5.008, -14.871], [3.041, 2.09, -14.865], [3.374, -0.088, -13.94], [6.334, 0.55, -13.153], [7.796, 2.95, -13.175], [2.029, 0.894, -13.001], [3.032, 4.089, -12.871], [5.734, 2.596, -12.941], [3.799, 1.923, -12.367], [5.03, 4.543, -12.244], [1.785, 1.208, -10.786], [3.027, 3.763, -10.672], [5.75, 2.654, -10.688], [7.047, 5.063, -10.315], [3.898, 1.509, -10.28], [4.934, 4.67, -10.063], [7.674, 3.084, -9.778], [5.769, 1.346, -7.872], [3.545, 2.646, -7.778], [1.75, 0.836, -7.694], [5.86, 3.947, -7.553], [0.025, -0.004, -5.603], [1.641, 2.811, -5.704], [3.251, 0.035, -5.608], [4.822, 2.757, -5.562], [4.871, 0.892, -4.906], [6.494, 3.74, -4.975], [1.624, 0.962, -4.909], [3.214, 3.762, -4.911], [4.858, 0.935, -2.929], [6.478, 3.74, -2.929], [1.619, 0.935, -2.929], [3.239, 3.74, -2.929], [0.0, 0.0, -2.296], [1.619, 2.805, -2.296], [3.239, 0.0, -2.296], [4.858, 2.805, -2.296], [0.0, 0.0, -0.316], [1.619, 2.805, -0.316], [3.239, 0.0, -0.316], [4.858, 2.805, -0.316], [4.858, 0.935, 0.316], [6.478, 3.74, 0.316], [1.619, 0.935, 0.316], [3.239, 3.74, 0.316], [4.858, 0.935, 2.296], [6.478, 3.74, 2.296], [1.619, 0.935, 2.296], [3.239, 3.74, 2.296], [0.0, 0.0, 2.929], [1.619, 2.805, 2.929], [3.239, 0.0, 2.929], [4.858, 2.805, 2.929], [-0.022, -0.017, 4.898], [1.617, 2.824, 4.899], [3.257, -0.018, 4.899], [4.858, 2.8, 4.912], [4.857, 0.928, 5.558], [6.479, 3.737, 5.564], [1.618, 0.931, 5.474], [3.236, 3.737, 5.559], [1.616, 0.926, 7.396], [3.295, 3.697, 7.541], [4.856, 0.993, 7.541], [6.42, 3.698, 7.549], [4.857, 2.796, 8.191], [3.254, 5.612, 8.123], [3.218, 0.005, 8.123], [1.62, 2.774, 8.127], [0.219, 0.124, 10.017], [3.029, 0.134, 10.019], [1.637, 2.543, 10.024], [8.096, 4.668, 11.253], [1.61, 0.924, 12.441], [4.929, 4.63, 13.132], [6.508, 1.932, 13.166], [3.194, 1.869, 13.216], [8.079, 4.633, 13.227], [6.437, 3.713, 14.282], [3.3, 3.748, 14.288], [4.877, 0.941, 14.313], [0.125, 0.059, 15.024], [3.184, 0.044, 15.097], [6.511, 3.68, 16.332], [3.271, 3.641, 16.334], [4.836, 0.955, 16.351], [3.314, 5.568, 17.084], [4.885, 2.796, 17.141], [6.534, 5.553, 17.156], [1.66, 2.844, 17.189], [3.26, 1.847, 17.92], [6.531, 1.844, 17.896], [6.533, 5.483, 19.208], [3.31, 5.468, 19.181], [3.266, 1.75, 19.976], [6.56, 1.724, 19.942], [8.175, 4.543, 19.952], [4.905, 4.55, 19.97], [3.289, 3.625, 20.808], [6.549, 3.61, 20.696], [3.262, 1.619, 21.987], [6.561, 1.625, 21.976], [3.282, 3.476, 22.868], [6.426, 3.557, 22.73], [4.918, 0.651, 22.677], [1.682, 0.696, 22.853]]}, "structure_relaxed_in_r2scan": {"lattice_angstrom": [[6.478, 0.0, 0.0], [3.239, 5.61, 0.0], [1.841, 0.409, 38.552]], "species": ["H", "H", "H", "H", "H", "O", "O", "Zr", "Zr", "Zr", "O", "O", "O", "O", "O", "O", "Zr", "Zr", "Zr", "Zn", "Zn", "Zn", "Zn", "Zn", "Zn", "Zn", "Zn", "O", "O", "O", "O", "Zn", "Zn", "Zn", "Zn", "O", "O", "O", "O", "Zn", "Zn", "Zn", "Zn", "O", "O", "O", "O", "Zn", "Zn", "Zn", "Zn", "O", "O", "O", "O", "Zn", "Zn", "Zn", "Zn", "O", "O", "O", "O", "Zn", "Zn", "Zn", "Zn", "O", "O", "O", "O", "Zn", "Zn", "Zn", "Zn", "Zr", "O", "O", "O", "O", "Zr", "Zr", "Zr", "O", "H", "H", "H", "H", "Zr", "Zr", "Zr", "Zr", "H", "H", "H", "H", "Zr", "Zr", "Zr", "Zr", "H", "H", "H", "H", "Zr", "Zr", "Zr", "Zr"], "cartesian_positions_angstrom": [[7.919, 4.982, -15.082], [6.136, 2.269, -15.033], [4.716, 5.006, -14.944], [3.064, 2.069, -14.888], [3.378, 0.008, -14.024], [6.372, 0.524, -13.261], [7.813, 2.96, -13.255], [2.052, 0.914, -13.053], [3.098, 4.062, -12.977], [5.738, 2.563, -13.017], [3.801, 1.924, -12.401], [5.074, 4.557, -12.302], [1.799, 1.239, -10.849], [3.032, 3.79, -10.755], [5.756, 2.65, -10.746], [7.06, 5.072, -10.348], [3.948, 1.51, -10.298], [4.889, 4.728, -10.139], [7.672, 3.089, -9.816], [5.839, 1.472, -7.828], [3.546, 2.709, -7.819], [1.806, 0.924, -7.742], [5.799, 4.041, -7.609], [0.021, -0.006, -5.586], [1.616, 2.78, -5.685], [3.22, -0.0, -5.573], [4.83, 2.755, -5.559], [4.847, 0.877, -4.903], [6.491, 3.714, -4.928], [1.616, 0.937, -4.882], [3.207, 3.744, -4.926], [4.858, 0.935, -2.929], [6.478, 3.74, -2.929], [1.619, 0.935, -2.929], [3.239, 3.74, -2.929], [0.0, 0.0, -2.296], [1.619, 2.805, -2.296], [3.239, 0.0, -2.296], [4.858, 2.805, -2.296], [0.0, 0.0, -0.316], [1.619, 2.805, -0.316], [3.239, 0.0, -0.316], [4.858, 2.805, -0.316], [4.858, 0.935, 0.316], [6.478, 3.74, 0.316], [1.619, 0.935, 0.316], [3.239, 3.74, 0.316], [4.858, 0.935, 2.296], [6.478, 3.74, 2.296], [1.619, 0.935, 2.296], [3.239, 3.74, 2.296], [0.0, 0.0, 2.929], [1.619, 2.805, 2.929], [3.239, 0.0, 2.929], [4.858, 2.805, 2.929], [-0.022, -0.016, 4.899], [1.615, 2.818, 4.904], [3.252, -0.017, 4.903], [4.859, 2.802, 4.923], [4.855, 0.924, 5.543], [6.48, 3.737, 5.551], [1.613, 0.927, 5.481], [3.231, 3.737, 5.543], [1.6, 0.914, 7.413], [3.275, 3.698, 7.535], [4.847, 0.977, 7.535], [6.431, 3.704, 7.555], [4.851, 2.794, 8.126], [3.238, 5.602, 8.146], [3.211, 0.003, 8.122], [1.616, 2.764, 8.121], [0.15, 0.077, 10.056], [3.022, 0.188, 10.027], [1.684, 2.491, 10.024], [7.945, 4.564, 11.298], [1.591, 0.903, 12.493], [4.944, 4.597, 13.185], [6.475, 1.947, 13.211], [3.218, 1.864, 13.213], [8.06, 4.593, 13.26], [6.431, 3.694, 14.347], [3.279, 3.718, 14.318], [4.841, 0.959, 14.358], [0.099, 0.043, 14.954], [3.187, 0.014, 15.104], [6.541, 3.695, 16.368], [3.286, 3.668, 16.334], [4.87, 0.959, 16.369], [3.39, 5.608, 16.994], [4.908, 2.826, 17.127], [6.478, 5.588, 17.133], [1.685, 2.841, 17.219], [3.306, 1.848, 17.932], [6.528, 1.83, 17.881], [6.577, 5.528, 19.173], [3.332, 5.501, 19.127], [3.329, 1.775, 19.981], [6.582, 1.732, 19.921], [8.208, 4.559, 19.885], [4.946, 4.583, 19.922], [3.322, 3.645, 20.766], [6.578, 3.617, 20.652], [3.253, 1.672, 21.984], [6.557, 1.668, 21.968], [3.289, 3.494, 22.882], [6.403, 3.57, 22.719], [4.91, 0.656, 22.62], [1.673, 0.725, 22.871]]}}], "notes_on_the_results": {"notes": ["in cell 1 one or more of the contact's atoms have at least four O neighbours, as in their oxide, which the mixed layer's thickness can miss; the barrier is that of this reacted interface", "in cell 1 the two interfaces together hold much more O than the semiconductor's formula gives, as the search could add and remove atoms; a real contact with less O to draw on could have another barrier", "in its cell the two crystals have mixed, so the interface isn't abrupt: the barrier there is that of the mixed layer found, and not of the contact's own crystal and face, and the interface energy includes the heat of that reaction, as far as this thin cell and short search let it go", "the search could add or remove atoms at the chemical potentials given, as if from a reservoir, and the interface energy includes what that gained; had the two crystals been their only source, with pure elements left over, the same cells would give −2.62 J/m², or less if those elements reacted in turn"]}, "run_times": ["structure search with the learned potential PET-MAD (108 atoms): 426 s on 16 vCPUs (Intel Xeon).", "r²SCAN relaxation in our DFT code (108 atoms): 73 s on 16 vCPUs (AMD EPYC).", "r²SCAN single point in our DFT code (108 atoms): 346 s on 16 vCPUs (AMD EPYC)."]}